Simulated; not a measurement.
{"formula": "NpO2(CO3)", "space_group": "Imm2", "property": "effective masses", "method": {"name": "r²SCAN+rVV10 without spin–orbit coupling or phonons, as the bare bands' conductivity masses, averaged over each edge's carriers at 300 K", "program": "The DFT code and BoltzTraP2 26.3.1"}, "notes": ["The layers lie in the ac plane.", "A carrier's mass is the harmonic mean over directions.", "The distance to the next band is the least at one k-point, among the states within 0.1 eV of the edge.", "The moments are held in their order, which a real crystal may have lost at 300 K. Another order, even of nearly the same energy, can halve or double a heavy mass.", "Values are capped at 50 mₑ. A heavier mass is only rough, and the interpolation's noise can make it far too light.", "In reality an actinide's 5f bands are much changed by spin–orbit coupling and by correlation, which are left out, so the figures for any edge that is made of them are only a rough guide.", "The remaining notes are on the crystal's structure and ground state.", "A partly filled 5f shell has several states in r²SCAN, and a calculation can end in one that is up to 0.1 eV per atom above the lowest, with another gap and another ranking of the magnetic orders.", "The ground state's moments on neptunium are the spins alone, without the orbital moments that spin–orbit coupling brings. The real moments on neptunium, and their order, may be quite different, or they may vanish.", "r²SCAN puts the filled 5f levels of neptunium too high and the empty ones too low, so the real gap may be much wider than r²SCAN's, as it was by 1.5 to 2 eV in our tests of three dioxides.", "With spin–orbit coupling a gap in r²SCAN+rVV10 is usually too narrow, so it needn't be nearer the real one than the gap without.", "r²SCAN+rVV10 can choose the wrong magnetic order, or give one to a crystal that really has none."], "caution": "Some of these results are doubtful; see the notes after them.", "values": {"electron_mass_mₑ": "over 50", "electron_masses_by_direction_mₑ": {"along a": 31, "along c": 46, "along b": "over 50"}, "electron_mass_within_layers_mₑ": 37, "electron_density_of_states_mass_mₑ": 28, "effective_density_of_conduction_states_at_300_K_per_cm3": 3.8e+21, "distance_to_the_next_conduction_band_of_its_spin_eV": 0.28, "hole_mass_mₑ": 29, "hole_masses_by_direction_mₑ": {"along a": 16, "along c": 23, "along b": "over 50"}, "hole_mass_within_layers_mₑ": 19, "hole_density_of_states_mass_mₑ": 23, "effective_density_of_valence_states_at_300_K_per_cm3": 2.8e+21, "distance_to_the_next_valence_band_of_its_spin_eV": 1.17}, "structure": {"cell": {"a": 4.814, "b": 8.986, "c": 4.27}, "sites": [["Np", "2a", 0, 0, 0], ["C", "2b", 0, 0.5, 0.1169], ["O", "2b", 0, 0.5, 0.4202], ["O", "4c", 0.2632, 0, 0.487], ["O", "4d", 0, 0.1936, 0.9984]], "relaxed_in": "r²SCAN+rVV10", "starting_structure": "a calculated one, made by putting other elements into a structure from the Materials Project or the Crystallography Open Database and relaxing it with the learned potential PET-OMat"}, "ground_state": {"method": "r²SCAN+rVV10", "program": "dft", "energy_above_hull_meV_per_atom": 0, "magnetic_order": "antiferromagnetic"}, "notes_on_the_results": {"notes": ["Electrons: 30.9 mₑ along a, 45.9 along c and 34000 along b, with a harmonic mean of 55. Within the layers the mass runs from 30.9 mₑ along a to 45.9 along c, with a harmonic mean of 36.9. Their density-of-states mass, with all bands and valleys, is 28.5 mₑ. At the edge's own wavevector, the next band of its spin lies 0.39 eV higher. Among the states within 0.1 eV of the edge, that vertical distance falls to about 0.28 eV.", "Holes: 16.4 mₑ along a, 23.2 along c and 3000 along b, with a harmonic mean of 28.7. Within the layers the mass runs from 16.4 mₑ along a to 23.2 along c, with a harmonic mean of 19.2. Their density-of-states mass, with all bands and valleys, is 23.3 mₑ. At the edge's own wavevector, the next band of its spin lies 1.23 eV lower. Among the states within 0.1 eV of the edge, that vertical distance falls to about 1.17 eV.", "The gap of these bands, 0.97 eV, is well under HSE06's, 3.54, so their edges may be other states than the real ones, or have other shapes.", "The magnetic cell is twice as large as the crystal's primitive cell. That folds the bands, so the next band can be the same one, brought from another wavevector."], "on_the_method": {"known_error": "We have no test on magnets or on bands as narrow as its electrons' and holes', whose masses depend strongly on the functional, and whose real carriers often hop as small polarons."}}, "run_times": {"this_property": ["r²SCAN+rVV10 single point with band energies, 5 runs (14 atoms, 216 k-points, spin-polarised): from 52 s (bands at 20 k-points) to 2.1 min (bands at 320 k-points) on 16 vCPUs (Intel Xeon), summing to 7.1 min.", "BoltzTraP2, band interpolation and Boltzmann transport (14 atoms, 6 bands, 90 irreducible k-points): 5 s on 4 vCPUs (AMD EPYC).", "Together these used 1.9 vCPU-hours."]}}